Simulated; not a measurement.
{"formula": "Ru2CrSn", "space_group": "Fm-3m", "property": "pair of antisites", "of": {"defect": "Cr and Sn on each other's sites", "charge": 0}, "method": {"name": "r²SCAN supercell, relaxed in a fixed cell", "program": "dft", "known_error": "It wasn't checked against measurement; in our tests larger cells changed it by up to 0.52 eV, and may change it by more where the two atoms aren't neighbours or leave their sites."}, "notes": ["Two nearby atoms of unlike elements, from among Cr, Ru and Sn, were exchanged in an antiferromagnetic supercell of 80 atoms that repeats every 11.6 Å, and all atoms were relaxed in the fixed cell.", "The values leave out spin–orbit coupling.", "The remaining notes are on the crystal's structure and ground state.", "r²SCAN can give a metal moments that are too large, or that the real one lacks, and can choose the wrong order."], "structure": {"cell": {"a": 6.189}, "sites": [["Ru", "8c", 0.25, 0.25, 0.25], ["Cr", "4a", 0, 0, 0], ["Sn", "4b", 0.5, 0.5, 0.5]], "relaxed_in": "r²SCAN", "starting_structure": "a calculated one from the Materials Cloud three-dimensional crystals database, as copied in the data set Massive Atomic Diversity"}, "values": {"energy_to_exchange_two_nearby_atoms_eV": 1.61}, "ground_state": {"method": "r²SCAN", "program": "dft", "energy_above_hull_meV_per_atom": 0, "magnetic_order": "antiferromagnetic"}, "notes_on_the_results": {"notes": ["The cheapest pair is Cr–Sn (3.09 Å), whose exchange takes 1.61 eV.", "The mean distance to the atoms that were nearest to each site goes from 2.68 to 2.70 Å with Sn on Cr's site (8 Ru) and from 2.68 to 2.62 Å with Cr on Sn's site (8 Ru).", "The exchanged atoms' moments: Cr +2.5 μB, against +2.6 on its own site. Each is counted in a sphere whose size follows the atom's shortest bond, so part of a change can come from that. It has a net moment of 0.22 μB.", "A learned potential (PET-OMat) gave DFT its first guesses, and found no other low minimum by pushing the atoms around this pair, leaving aside any in which it goes back. Also relaxed: Cr–Ru (2.68 Å), 0.74 eV higher. That comparison is only on the relaxation's coarser k-points. A further pair was relaxed only with that potential, which puts Ru–Sn (2.68 Å) higher, though it can misrank them.", "The remaining notes are on the crystal's structure and ground state.", "Spin–orbit coupling takes the ground state's density of states at the Fermi level from 0.04 to 0.43 per eV per atom."]}, "run_times": {"this_property": ["The learned potential PET-OMat, relaxations of a supercell with an antisite pair (80 atoms, 3 defect positions): 26 s on 16 vCPUs (AMD EPYC).", "r²SCAN relaxation in a fixed cell, 3 runs (80 atoms, 3×3×3 k-mesh, spin-polarised): from 5.3 min (4 steps) to 10 min (7 steps) on 16 vCPUs (AMD EPYC), summing to 22 min.", "r²SCAN single point, 4 runs (spin-polarised): from 37 s (16 atoms, 625 k-points) to 5.7 min (80 atoms, 3×3×3 k-mesh) on 16 vCPUs (AMD EPYC), summing to 16 min.", "r²SCAN single point (16 atoms, 135 k-points, spin-polarised): 35 s on 4 vCPUs (AMD EPYC).", "r²SCAN single point (80 atoms, 5×5×5 k-mesh, spin-polarised): 9.9 min on 32 vCPUs (Intel Xeon).", "Together these used 16 vCPU-hours.", "Its runs, timed or not, include those on the perfect crystal."]}}